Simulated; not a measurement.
{"material": "amorphous Ta₂O₅", "defect": "Cr in place of Ta", "method": "These results are calculated by density functional theory, in the hybrid HSE06 unless a key names another functional. The film is modelled by 6 periodic cells, with no surface, which were chosen from 8 for a low energy and a wide gap. First the learned potential PET-MAD-S 1.6 quenched them from the melt at about 70 K/ps, with springs to keep hot anions from pairing. r²SCAN then aged each by keeping whichever of over 100 local disturbances lowered it, and r²SCAN+rVV10 relaxed it to zero stress. Plain r²SCAN then relaxed its atoms once more. Each site is a random Ta atom of a cell. The film only relaxes about the defect, and isn't melted or annealed with it, so an impurity that was there during growth may be bonded otherwise. Our plane-wave PAW DFT code relaxed each charge at fixed volume and spin, first in r²SCAN (500 eV) from distorted starts and from the neighbouring charges' structures, and then in HSE06 (450 eV) from the best of those, at Γ. Spin–orbit coupling and zero-point motion are left out. Charged cells have Kumagai and Oba's correction, and vertical levels that of Gake et al., both in our own code, with the film's dielectric constants from perturbation theory in r²SCAN, at Γ in one to three of its cells.", "known_error": "In our tests, mostly on vacancies, H and main-group guests in oxides and nitrides, a site's thermodynamic level in HSE06 moved by 0.05 eV in VASP at the same structures (root mean square), by 0.2 in a cell four times as large, and by 0.2 with 60% more starts, which moved a mean of six sites by 0.1. Most hardly moved, and a few by 1 eV or more. Those starts moved HSE06's vertical levels by 0.4 eV, and formation energies in both HSE06 and r²SCAN by 0.2, apart from two sites in Si₃N₄. Where we compared them, HSE06's gaps of such cells lay from about 1.5 eV under measured ones (SiO₂ and AlN) to about 1 over (Nb₂O₅), so whether a level near an edge is in a real film's gap isn't settled.", "check_against_measurements": "In HSE06, eleven vertical levels in amorphous oxides were 0.9 eV from measured absorption, photoemission and detrapping energies (root mean square), which misses our bar of 0.6, though an absorption also has the attraction that these leave out. The error in a change was 1.2 eV, against 2.1 for predicting none. HSE06's thermodynamic levels in two silicate glasses failed against redox potentials in melts: under 80% of pairs were in order, and changes were worse than predicting none. A melt compensates each charge and these cells don't, and the errors follow the defect's charge, by about 1 eV for each unit.", "definitions": "A level is the Fermi level at which two relaxed charges are equal in energy, whatever barrier lies between them. A vertical level keeps the atoms of its first charge, and has no attraction between electron and hole. Each method's edges are its own highest filled and lowest empty levels of the same cell with nothing added. They can be tail states, and they and the film's own traps can lie on the miscoordinated atoms that a fast quench leaves. U is the level at which a charge gains an electron less that at which it loses one. It is given only at sites where every carrier is on or beside the defect, and the spin on the Cr changes in both steps with no bond between anions made or broken, so its mean needn't be the difference of the mean levels. A carrier counts as spread if under about half of it lies in a sphere of 15 atoms' volume. So small a cell can't hold a shallow, hydrogen-like state. A state with no unpaired electron is spin-restricted. Each method has its own state of each charge, which is the lowest that it found, except that one with a spread carrier has to be 0.7 eV lower to count, and one with a carrier trapped elsewhere 0.5 eV. Charges that weren't tried can be lower, as the film itself can trap further carriers. A bond is any contact within 0.45 Å of the covalent radii's sum that no third atom bridges at over 80°. Formation energies have the Fermi level at the method's own valence edge, and exchange atoms with bcc Cr and bcc Ta. They leave out what the glass itself gained, where undoing the defect shows a gain. If the Cr held all the change, its formal valence would be the charge plus 5. An atom's spin or share is that in its Voronoi cell.", "charges_tried": ["+1", "0", "−1", "−2", "−3"], "site": "2 of 6", "place_angstrom": [5.98, 8.61, 1.94], "bonds_of_the_Ta_that_was_there_in_r2scan": "O at 1.83, O at 1.90, O at 1.94, O at 1.99, O at 2.10, O at 2.33 Å", "the_host_cells_atoms_by_number_of_bonds_in_r2scan": {"O": {"2": 39, "3": 36}, "Ta": {"5": 3, "6": 19, "7": 7, "8": 1}}, "structure_before_relaxing_made_from_the_r2scan_host": {"lattice_angstrom": [[10.972, 0.326, 0.178], [0.326, 10.692, 0.306], [0.178, 0.302, 11.403]], "positions_angstrom": {"O1": [9.12, 1.11, 5.41], "O2": [6.64, 9.66, 9.04], "O3": [6.94, 6.23, 7.43], "O4": [2.41, 11.3, 6.2], "O5": [-0.69, 6.85, 5.86], "O6": [0.71, 10.57, 8.87], "O7": [4.7, 2.61, 10.35], "O8": [5.0, 7.22, 8.99], "O9": [5.05, 10.96, 4.93], "O10": [4.13, 5.21, 5.41], "O11": [1.78, 2.2, 9.85], "O12": [7.24, 2.14, 0.61], "O13": [6.12, 8.64, 3.87], "O14": [2.3, 6.56, 7.61], "O15": [3.1, 6.68, 10.69], "O16": [1.21, -0.17, 0.06], "O17": [9.2, 5.9, 4.28], "O18": [11.85, 8.94, 10.78], "O19": [10.72, 2.73, 11.84], "O20": [6.11, 3.66, 3.48], "O21": [3.36, 7.73, 4.37], "O22": [10.75, 1.38, 3.61], "O23": [0.74, 7.41, 3.54], "O24": [1.09, 4.45, 0.43], "O25": [10.9, 8.22, 8.24], "O26": [6.83, 5.93, 4.72], "O27": [7.34, 10.65, 6.46], "O28": [9.76, 2.86, 9.66], "O29": [2.49, 4.42, 9.53], "O30": [5.36, 8.13, 11.57], "O31": [5.08, 6.54, 2.51], "O32": [4.83, 9.87, 7.11], "O33": [9.37, 0.71, 1.64], "O34": [8.5, 4.32, 6.14], "O35": [7.92, 8.31, 6.05], "O36": [9.06, 9.84, 4.25], "O37": [0.17, 4.16, 8.31], "O38": [1.68, 2.04, 1.8], "O39": [10.62, 2.53, 6.91], "O40": [9.73, 5.13, 11.0], "O41": [7.64, 4.14, 8.94], "O42": [5.32, 7.67, 6.09], "O43": [-1.21, 10.54, 10.7], "O44": [2.3, 7.06, 1.43], "O45": [9.37, 5.84, 7.84], "O46": [1.03, 5.11, 5.94], "O47": [9.27, 8.24, 10.52], "O48": [0.05, 4.51, 2.79], "O49": [8.17, 2.11, 7.61], "O50": [3.13, 0.96, 8.37], "O51": [4.05, 9.06, 2.14], "O52": [7.53, 6.54, 10.31], "O53": [1.52, 9.93, 2.88], "O54": [2.13, 5.14, 3.78], "O55": [3.35, 3.11, 3.4], "O56": [2.87, 3.1, 7.06], "O57": [10.34, 6.9, 1.13], "O58": [4.72, 1.64, 1.7], "O59": [1.23, 2.74, 4.7], "O60": [5.44, 5.37, 10.97], "O61": [3.26, 9.29, 9.56], "O62": [6.61, 10.23, 1.36], "O63": [3.38, 4.55, 1.39], "O64": [5.05, 10.72, 10.9], "O65": [4.38, 2.5, 5.35], "O66": [4.72, 4.62, 8.47], "O67": [7.19, 1.25, 9.94], "O68": [7.52, 7.62, 1.45], "O69": [7.94, 5.13, 1.75], "O70": [11.21, 10.17, 6.13], "O71": [0.66, 6.06, 9.71], "O72": [6.82, 1.14, 3.43], "O73": [8.72, 3.01, 3.49], "O74": [9.09, 10.19, 8.16], "O75": [5.35, 1.66, 7.69], "Ta76": [2.46, 8.34, 2.86], "Ta77": [4.45, 6.31, 12.17], "Ta78": [7.82, 4.61, 3.48], "Ta79": [5.12, 9.08, 9.89], "Ta80": [0.24, 5.82, 4.24], "Ta81": [0.33, 6.09, 7.58], "Ta82": [2.77, 3.79, 5.21], "Ta83": [0.95, 6.64, -0.04], "Ta84": [8.39, 6.34, 6.15], "Ta85": [1.78, 3.88, 2.24], "Ta86": [0.42, 0.71, 1.55], "Ta87": [5.6, 1.16, 0.05], "Ta88": [11.29, 4.23, 10.46], "Ta89": [8.83, 1.56, -0.27], "Ta90": [9.37, 9.85, 6.15], "Ta91": [8.78, 6.74, 11.74], "Ta92": [8.68, 1.03, 3.46], "Ta93": [0.26, 1.14, 5.36], "Ta94": [10.26, 9.46, 9.58], "Ta95": [5.11, 2.06, 3.51], "Ta96": [3.45, 2.87, 8.94], "Ta97": [7.32, 11.47, 8.37], "Ta98": [3.45, 6.04, 8.92], "Ta99": [6.5, 5.53, 9.11], "Ta100": [6.09, 9.38, 5.7], "Ta101": [3.84, 0.93, 6.44], "Ta102": [4.97, 6.63, 4.59], "Ta103": [2.15, 10.82, 9.91], "Ta104": [9.28, 3.69, 7.79], "Cr105": [5.98, 8.61, 1.94]}}, "gap_in_hse06_ev": 4.84, "gap_in_r2scan_ev": 3.73, "levels": [{"charges": "+1/0", "above_valence_edge_in_hse06_ev": 1.54, "below_conduction_edge_in_hse06_ev": 3.31, "above_valence_edge_in_r2scan_ev": 1.17}, {"charges": "0/−1", "above_valence_edge_in_hse06_ev": 1.72, "below_conduction_edge_in_hse06_ev": 3.12, "above_valence_edge_in_r2scan_ev": 1.38}, {"charges": "−1/−2", "above_valence_edge_in_hse06_ev": 1.94, "below_conduction_edge_in_hse06_ev": 2.9, "above_valence_edge_in_r2scan_ev": 1.6}, {"charges": "−2/−3", "above_valence_edge_in_hse06_ev": 4.38, "below_conduction_edge_in_hse06_ev": 0.46, "above_valence_edge_in_r2scan_ev": 3.9}], "vertical_levels": [{"from_charge": "+1", "to_charge": "0", "above_valence_edge_in_hse06_ev": 3.62, "below_conduction_edge_in_hse06_ev": 1.23}, {"from_charge": "0", "to_charge": "+1", "above_valence_edge_in_hse06_ev": -0.06, "below_conduction_edge_in_hse06_ev": 4.91, "notes_on_hse06": ["Here it lies within the valence band."]}, {"from_charge": "0", "to_charge": "−1", "above_valence_edge_in_hse06_ev": 3.08, "below_conduction_edge_in_hse06_ev": 1.76}, {"from_charge": "−1", "to_charge": "0", "above_valence_edge_in_hse06_ev": 0.45, "below_conduction_edge_in_hse06_ev": 4.39}, {"from_charge": "−1", "to_charge": "−2", "above_valence_edge_in_hse06_ev": 3.32, "below_conduction_edge_in_hse06_ev": 1.53}, {"from_charge": "−2", "to_charge": "−1", "above_valence_edge_in_hse06_ev": 0.87, "below_conduction_edge_in_hse06_ev": 3.98}, {"from_charge": "−3", "to_charge": "−2", "above_valence_edge_in_hse06_ev": 2.33, "below_conduction_edge_in_hse06_ev": 2.52}], "u_by_charge_in_hse06_ev": {"0": 0.19, "−1": 0.22, "−2": 2.44}, "states_in_hse06": [{"charge": "+1", "unpaired_electrons": 0, "lowest_of_the_charges_tried_at_fermi_levels": "below 1.54 eV", "formation_energy_in_r2scan_ev": 3.85, "correction_included_in_hse06_ev": -0.07, "bonds_of_the_added_Cr": "O at 1.55, O at 1.63, O at 1.63, O at 1.70 Å", "other_minima": [{"uncorrected_energy_over_this_in_hse06_ev": 0.59, "unpaired_electrons": 2}], "unpaired_electrons_tried_in_either_method": [0, 2], "starts": {"HSE06": 2, "r²SCAN": 13}, "largest_force_ev_per_angstrom": 0.021, "relaxed_positions_of_atoms_that_moved_over_0.15_angstrom": {"O13": [6.7, 9.02, 3.82], "O21": [3.52, 7.79, 4.08], "O23": [0.55, 7.44, 3.72], "O30": [5.25, 7.95, 11.36], "O31": [5.08, 6.2, 2.55], "O42": [5.37, 7.73, 5.79], "O44": [2.23, 7.24, 1.43], "O51": [5.0, 8.95, 1.97], "O53": [1.78, 9.95, 2.73], "O62": [7.04, 10.38, 1.41], "O63": [3.24, 4.67, 1.33], "O64": [5.23, 10.64, 11.03], "O68": [7.37, 7.77, 1.46], "Ta76": [2.1, 8.18, 3.02], "Ta80": [0.18, 5.68, 4.32], "Ta102": [4.96, 6.45, 4.47], "Cr105": [6.54, 9.01, 2.12]}}, {"charge": "0", "unpaired_electrons": 1, "carriers": "on or beside the defect", "lowest_of_the_charges_tried_at_fermi_levels": "above 1.54 eV and below 1.72 eV", "formation_energy_in_r2scan_ev": 5.02, "bonds_of_the_added_Cr": "O at 1.55, O at 1.82, O at 1.82, O at 1.86, O at 1.98, O at 2.49 Å", "atoms_with_most_spin": [{"atom": "Cr105", "spin": 1.07}, {"atom": "O62", "spin": -0.17, "from_the_added_atom_angstrom": 1.6, "bonds": "Cr at 1.55, Ta at 2.41 Å"}], "other_minima": [{"uncorrected_energy_over_this_in_hse06_ev": 0.11, "unpaired_electrons": 1}], "unpaired_electrons_tried_in_either_method": [1], "starts": {"HSE06": 2, "r²SCAN": 9}, "largest_force_ev_per_angstrom": 0.022, "relaxed_positions_of_atoms_that_moved_over_0.15_angstrom": {"O31": [5.0, 6.4, 2.53], "O62": [6.5, 10.02, 1.53], "O68": [7.36, 7.63, 1.51], "Ta87": [5.53, 1.26, -0.06], "Ta88": [11.14, 4.3, 10.5], "Ta91": [8.66, 6.86, 11.85]}}, {"charge": "−1", "unpaired_electrons": 2, "carriers": "on or beside the defect", "lowest_of_the_charges_tried_at_fermi_levels": "above 1.72 eV and below 1.94 eV", "formation_energy_in_r2scan_ev": 6.4, "correction_included_in_hse06_ev": 0.18, "bonds_of_the_added_Cr": "O at 1.71, O at 1.84, O at 1.85, O at 1.96, O at 2.02, O at 2.27 Å", "atoms_with_most_spin": [{"atom": "Cr105", "spin": 1.91}], "unpaired_electrons_tried_in_either_method": [0, 2], "starts": {"HSE06": 1, "r²SCAN": 10}, "largest_force_ev_per_angstrom": 0.038, "relaxed_positions_of_atoms_that_moved_over_0.15_angstrom": {"O62": [6.41, 10.12, 1.39], "Ta91": [8.66, 6.88, 11.82], "Cr105": [5.84, 8.59, 1.88]}}, {"charge": "−2", "unpaired_electrons": 3, "carriers": "on or beside the defect", "lowest_of_the_charges_tried_at_fermi_levels": "above 1.94 eV and below 4.38 eV", "formation_energy_in_r2scan_ev": 8.0, "correction_included_in_hse06_ev": 0.47, "bonds_of_the_added_Cr": "O at 1.89, O at 1.94, O at 1.94, O at 1.98, O at 2.02, O at 2.11 Å", "atoms_with_most_spin": [{"atom": "Cr105", "spin": 2.76}], "unpaired_electrons_tried_in_either_method": [1, 3], "starts": {"HSE06": 1, "r²SCAN": 11}, "largest_force_ev_per_angstrom": 0.025, "relaxed_positions_of_atoms_that_moved_over_0.15_angstrom": {"O62": [6.44, 10.17, 1.32], "O64": [4.89, 10.71, 10.85], "Ta87": [5.63, 0.99, 0.13], "Ta91": [8.69, 6.91, 11.83], "Cr105": [5.8, 8.49, 1.93]}}, {"charge": "−3", "unpaired_electrons": 4, "carriers": "on or beside the defect", "lowest_of_the_charges_tried_at_fermi_levels": "above 4.38 eV", "formation_energy_in_r2scan_ev": 11.9, "correction_included_in_hse06_ev": 0.77, "bonds_of_the_added_Cr": "O at 1.98, O at 1.99, O at 2.02, O at 2.03, O at 2.31 Å", "atoms_with_most_spin": [{"atom": "Cr105", "spin": 3.65}], "other_minima": [{"uncorrected_energy_over_this_in_hse06_ev": 0.21, "unpaired_electrons": 2, "carriers": "some trapped elsewhere in the film"}], "unpaired_electrons_tried_in_either_method": [0, 2, 4], "starts": {"HSE06": 2, "r²SCAN": 14}, "largest_force_ev_per_angstrom": 0.045, "relaxed_positions_of_atoms_that_moved_over_0.15_angstrom": {"O2": [6.48, 9.8, 9.09], "O3": [7.03, 6.34, 7.52], "O4": [2.42, 11.37, 6.02], "O6": [0.86, 10.49, 8.99], "O7": [4.82, 2.67, 10.21], "O8": [5.07, 7.27, 9.12], "O11": [1.96, 2.19, 9.91], "O12": [7.17, 1.95, 0.67], "O13": [6.0, 8.5, 3.98], "O29": [2.56, 4.47, 9.4], "O30": [5.15, 8.0, 11.68], "O31": [4.97, 6.27, 2.63], "O32": [4.76, 9.88, 6.98], "O50": [3.06, 1.0, 8.18], "O51": [3.98, 9.18, 2.27], "O52": [7.51, 6.67, 10.42], "O53": [1.35, 9.83, 2.83], "O58": [4.75, 1.5, 1.65], "O62": [6.22, 9.94, 0.34], "O64": [4.37, 11.0, 10.86], "O66": [4.81, 4.75, 8.47], "O68": [7.64, 7.92, 1.5], "O69": [7.87, 5.29, 1.81], "Ta79": [5.15, 9.28, 10.29], "Ta88": [11.08, 4.28, 10.52], "Ta91": [8.7, 7.04, 11.89], "Ta99": [6.53, 5.66, 9.2], "Ta103": [2.38, 10.85, 9.98], "Cr105": [5.96, 8.84, 2.02]}}]}